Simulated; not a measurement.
{"formula": "Pd5Cu4Ag", "space_group": "P4/mmm", "property": "orbital make-up of the electronic states", "method": {"name": "r²SCAN, with Löwdin's projections of the states", "program": "our DFT code", "known_error": "In our tests on 61 crystals, our DFT code and VASP agreed within 0.05 eV on a centre and 1 point on a share nine times in ten, but another choice of orbitals often changes a share by 10 to 60% of itself, and typically moves a centre by 0.1 eV, or by 0.3 for an early metal's d and 0.7 for a metal's p."}, "notes": ["Our DFT code projects the states on free atoms' orbitals, made orthogonal by Löwdin's method, and our own script averages over energy, so counts and shares are approximate.", "A shell's centre is the mean energy of the middle 80% of its filled states, over all its element's atoms, and its marks are the means around their 10% and 90% points. Its count includes its share of the bonds, so a formally empty shell has one too.", "Energies are from the Fermi level, and states are counted down to −12 eV. A shell may have gaps between its marks, so its centre is a mean and needn't be a level. Weight in a distant band can pull a mark far out, and the centre too.", "Densities of states are of both spins, and are converged to about 5%, except beside narrow peaks and in dips. Those at the Fermi level are averaged over about 0.1 eV, so beside a steep edge they take in its tail.", "The rest of the states lies in shells that aren't named, such as most elements' outer s, or in no orbital, as between the atoms. Most metals' empty p shells aren't projected on, so their neighbours' counts and shares take in part of that weight."], "values": {"filled_shells": {"Pd 4d": {"electrons_per_atom": 9.5, "centre_eV": -2.26, "lower_mark_eV": -4.4, "upper_mark_eV": -0.4}, "Cu 3d": {"electrons_per_atom": 9.8, "centre_eV": -1.94, "lower_mark_eV": -3.6, "upper_mark_eV": -0.6}, "Ag 4d": {"electrons_per_atom": 9.8, "centre_eV": -4.07, "lower_mark_eV": -5.2, "upper_mark_eV": -2.0}}, "states_at_the_fermi_level_per_eV_per_atom": 0.54, "mean_states_per_eV_per_atom_in_ranges_from_the_fermi_level": {"−1.5 to 0 eV": 2.52, "−0.3 to 0 eV": 1.55, "0 to 0.3 eV": 0.26, "0 to 1.5 eV": 0.22}, "shares_at_the_fermi_level_percent": {"Pd 4d": 49, "Cu 3d": 33, "Ag 4d": 2, "the rest": 17}, "states_at_the_fermi_level_per_eV_per_atom_of_its_element": {"Pd 4d": 0.52, "Cu 3d": 0.45, "Ag 4d": 0.082}}, "structure": {"cell": {"a": 2.97, "c": 15.662}, "sites": [["Pd", "1a", 0, 0, 0], ["Pd", "2g", 0, 0, 0.1913], ["Pd", "2g", 0, 0, 0.3818], ["Cu", "2h", 0.5, 0.5, 0.0957], ["Cu", "2h", 0.5, 0.5, 0.2871], ["Ag", "1d", 0.5, 0.5, 0.5]], "relaxed_in": "r²SCAN", "starting_structure": "a calculated one from the Alexandria database"}, "ground_state": {"method": "r²SCAN", "program": "our DFT code", "energy_above_hull_meV_per_atom": 7, "magnetic_order": "none"}, "notes_on_the_results": {"notes": ["Within 1.5 eV of the Fermi level the density of states, per eV and atom and averaged over about 0.1 eV, is highest (4.14) at −1.30 eV. It stays above half of that from −1.58 to −0.88 eV, which reaches beyond those 1.5 eV. Within 1.5 eV of the Fermi level it is lowest (0.20) at +0.55 eV."]}, "run_times": {"this_property": ["Our DFT code, r²SCAN single point with density of states (10 atoms, 432 k-points, 2,420-point k-mesh for the density of states): 37 s on 16 vCPUs (Intel Xeon)."]}}